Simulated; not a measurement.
{"material": "amorphous SiO₂/largely crystalline HfO₂ with an oxide layer of 75% Th and 25% Mg", "family": "dipole layers between amorphous silica and largely crystalline hafnia", "design": {"dopant": "Th", "codopant": "Mg", "share": 25}, "added_cations_1e14_per_cm2": {"Mg": 1.81, "Th": 5.44}, "method": "Learned potentials made this structure. NEP89 quenched the two films, and PET-MAD relaxed them, and then, with every mass set to 25 u, melted the middle of the stack at 5000 K, held it at 3200 K for 4.5 ps, cooled it to 1400 K in 9 ps and then to 100 K, and relaxed it. r²SCAN at 500 eV (PAW, Γ point, dipole correction) then relaxed it for up to 12 steps, towards 0.12 eV/Å. Atoms tagged 0 stayed where the potentials put them, and those tagged 2 moved as one body. The undoped stacks' and crystalline oxides' values were calculated beforehand in the DFT code, with the same PAW files. A threshold shift is the vacuum step of a blank, which is the same stack with a layer of HfO₂, less this stack's.", "check_against_measurements": "This method missed its check: for six elements, differences between mean shifts were 0.32 V off, where 0.25 was allowed and predicting no change gives 0.44. That supports a large change's direction, and not its size. The other quantities are unchecked. No measured shift was compared for Th.", "limits": "There is no silicon channel, gate metal or fixed charge, and the layer was put at the interface by hand. The potentials have no explicit long-range electrostatics. PET-MAD's energies favour large dipoles more than r²SCAN's do, so it probably exaggerates differences between layers. The slab's free faces can set its gap. The melt's height is fixed by an assumed volume for each oxide, which the added thickness mostly repeats.", "note": "This is one small glass. Its step scatters from glass to glass by 0.6 to 1.2 V, depending on the layer, so only the mean of many is a prediction. A state's shares are as the DFT code divides it among the atoms, and another division would give other shares.", "zero_of_the_shifts": "The blank only adds HfO₂ to HfO₂, which should shift nothing, yet its vacuum step lies 0.26 ± 0.05 V from that of the stack with no layer, for an unknown cause. So the zero of these shifts is unsure by about that much, and those from the blank were mostly more negative than the measured ones.", "threshold_shift_of_all_cells_V": {"mean": -0.426, "standard_error": 0.066, "cells": 126, "mean_from_the_stack_with_no_layer": -0.151}, "r2SCAN": {"vacuum_step_hafnia_less_silica_eV": -0.603, "slab_gap_eV": 4.006, "highest_filled_state_shares": {"O": 0.95, "Si": 0.0, "Hf": 0.05, "Th": 0.0, "Mg": 0.0}, "lowest_empty_state_shares": {"O": 0.45, "Si": 0.03, "Hf": 0.27, "Th": 0.24, "Mg": 0.01}, "threshold_shift_V": -1.255, "largest_force_left_eV_per_angstrom": 0.099, "dopants": {"Mg": {"effective_coordination_number": 3.69, "oxygen_bond_angstrom": 1.985, "share_of_its_oxygens_on_Si": 1.0, "share_of_its_oxygens_on_Hf": 0.33}, "Th": {"effective_coordination_number": 5.36, "oxygen_bond_angstrom": 2.327, "share_of_its_oxygens_on_Si": 0.44, "share_of_its_oxygens_on_Hf": 0.78}}, "Si_O_Si_bridges": 36, "oxygens_on_one_Si": 24, "O_O_bonds": 0}, "structure_from_the_learned_potentials": {"cell_angstrom": [10.5, 10.5, 29.0], "elements": "O O Si O Si O O O O O Si Si O O O O O O O Si O O Si O O O O O Si O O O O Si O Si O Si O O Si O O O Si O O O Si O Si Si Si Si Si O O O O O O O O O Si Si Si Si O Si O Si Hf O O O Hf Hf O O O O O O Hf Hf O O O O O O O O O O O O O O O Hf Hf O O Hf Hf O O Hf Hf O O O Hf O O Hf Hf Hf O Hf O O O O O Hf O O Hf Hf O Hf O O O O Hf Hf O O Hf Hf O Th O O O Th O Mg Th Th O O O O Mg O O Th O O O Th", "tags": "0001001101111000001110110011010100000101011001001011111111001111100000001122122121212221211112212222221121111222212211221121211222112111121211121111111111111111111111", "positions_angstrom": [[3.497, 2.172, 6.116], [4.709, 10.22, 8.443], [0.591, 2.062, 8.478], [7.422, 2.528, 9.224], [2.102, 1.363, 6.126], [1.678, 7.81, 5.018], [0.766, 2.073, 10.065], [3.948, 4.435, 12.474], [9.574, 1.588, 8.134], [8.621, 0.222, 10.268], [6.821, 3.986, 9.623], [7.718, 5.955, 15.187], [5.345, 3.825, 10.322], [1.025, 2.388, 5.461], [9.637, 4.157, 6.209], [4.038, 8.484, 5.67], [7.383, 0.137, 8.085], [5.687, 0.768, 6.276], [6.999, 9.395, 11.813], [4.139, 4.737, 10.862], [10.283, 6.312, 10.349], [10.448, 8.305, 8.751], [4.574, 1.044, 9.402], [7.834, 4.523, 10.744], [1.365, 6.654, 7.399], [8.922, 6.267, 7.83], [8.174, 7.988, 9.787], [2.651, 4.454, 10.31], [2.509, 8.99, 5.776], [9.472, 8.73, 11.941], [2.26, 10.498, 5.251], [3.258, 1.336, 10.249], [4.19, 7.248, 8.047], [8.236, 1.189, 8.953], [9.948, 6.637, 5.483], [6.011, 10.142, 7.417], [7.526, 5.428, 5.789], [4.013, 7.585, 9.679], [5.747, 3.474, 6.191], [1.155, 7.296, 13.055], [4.978, 2.168, 6.73], [7.058, 4.455, 15.16], [6.326, 6.842, 15.238], [4.911, 2.234, 8.374], [9.001, 5.64, 6.338], [8.562, 0.501, 16.101], [5.216, 6.1, 6.151], [1.629, 1.094, 7.675], [1.799, 1.192, 10.993], [0.963, 3.523, 7.838], [9.782, 9.955, 16.308], [9.408, 7.068, 9.188], [2.018, 7.398, 14.494], [5.46, 9.906, 11.476], [8.366, 9.203, 10.872], [4.451, 6.294, 10.514], [6.6, 2.502, 12.813], [1.904, 2.174, 12.308], [6.573, 4.87, 8.244], [2.074, 9.091, 7.329], [0.564, 5.375, 17.859], [4.888, 0.0, 12.857], [2.352, 7.824, 9.715], [1.472, 10.189, 11.213], [5.401, 0.596, 16.577], [6.244, 4.941, 6.637], [4.938, 7.596, 6.679], [1.471, 7.997, 8.324], [6.199, 8.6, 6.951], [1.042, 6.544, 5.8], [1.518, 5.007, 5.516], [0.704, 3.779, 6.236], [3.876, 1.868, 18.801], [4.087, 1.605, 16.791], [6.204, 6.55, 22.167], [9.704, 4.027, 21.977], [10.213, 7.117, 17.137], [7.954, 5.434, 22.459], [7.949, 9.313, 23.912], [7.9, 5.33, 20.377], [6.204, 4.025, 21.975], [3.384, 5.882, 17.374], [2.703, 6.549, 22.168], [6.216, 5.521, 18.033], [4.453, 5.435, 22.459], [0.952, 0.187, 22.444], [7.957, 6.874, 23.979], [9.642, 7.105, 19.185], [9.703, 1.306, 22.159], [0.634, 0.284, 16.206], [6.967, 8.446, 18.383], [8.636, 6.128, 16.52], [4.21, 3.811, 15.005], [4.451, 9.314, 23.916], [4.453, 6.874, 23.982], [1.002, 5.179, 20.4], [6.2, 9.278, 21.963], [4.452, 4.06, 23.928], [9.704, 6.552, 22.157], [4.451, 1.619, 23.973], [9.704, 9.28, 21.961], [6.204, 8.024, 23.549], [6.112, 4.599, 19.749], [4.337, 0.32, 20.274], [2.703, 9.275, 21.962], [9.666, 9.07, 19.846], [9.717, 5.046, 19.587], [1.454, 4.206, 13.949], [9.865, 0.656, 13.46], [0.952, 5.435, 22.458], [9.704, 8.022, 23.544], [0.954, 4.061, 23.93], [0.953, 1.618, 23.975], [6.321, 5.443, 12.754], [2.703, 8.024, 23.55], [2.702, 1.301, 22.157], [9.909, 3.563, 12.383], [5.029, 5.428, 14.164], [9.703, 2.768, 23.557], [6.203, 2.767, 23.555], [4.587, 8.423, 19.325], [0.303, 2.355, 13.974], [7.952, 4.06, 23.931], [8.077, 10.23, 20.244], [2.701, 4.025, 21.974], [4.376, 5.467, 20.257], [0.845, 10.056, 20.247], [4.451, 0.185, 22.443], [0.948, 6.873, 23.979], [6.203, 1.302, 22.161], [7.818, 4.146, 12.754], [2.747, 9.265, 19.777], [7.953, 1.618, 23.977], [2.609, 5.569, 19.245], [2.034, 7.537, 19.172], [0.095, 3.06, 15.955], [1.094, 6.618, 15.634], [0.952, 9.313, 23.915], [2.59, 0.028, 16.116], [7.953, 0.188, 22.444], [6.028, 0.542, 18.066], [2.691, 0.04, 18.205], [6.17, 9.733, 19.63], [2.703, 2.767, 23.553], [6.23, 1.326, 15.39], [5.326, 7.379, 17.382], [8.686, 2.711, 14.324], [2.269, 8.882, 15.034], [2.7, 3.472, 18.524], [7.747, 0.719, 13.703], [8.679, 6.06, 13.87], [0.86, 8.433, 11.321], [8.386, 2.897, 16.565], [2.074, 4.369, 16.169], [5.699, 0.716, 10.521], [4.664, 8.769, 10.604], [9.645, 8.583, 15.408], [2.409, 1.549, 14.763], [9.708, 7.718, 13.619], [3.413, 6.576, 14.397], [9.902, 9.189, 17.781], [1.051, 4.799, 11.765], [4.679, 9.697, 16.183], [8.922, 3.558, 18.51], [5.513, 2.845, 19.201], [4.115, 2.193, 13.428]]}, "structure_after_r2SCAN": {"cell_angstrom": [10.5, 10.5, 29.0], "elements": "O O Si O Si O O O O O Si Si O O O O O O O Si O O Si O O O O O Si O O O O Si O Si O Si O O Si O O O Si O O O Si O Si Si Si Si Si O O O O O O O O O Si Si Si Si O Si O Si Hf O O O Hf Hf O O O O O O Hf Hf O O O O O O O O O O O O O O O Hf Hf O O Hf Hf O O Hf Hf O O O Hf O O Hf Hf Hf O Hf O O O O O Hf O O Hf Hf O Hf O O O O Hf Hf O O Hf Hf O Th O O O Th O Mg Th Th O O O O Mg O O Th O O O Th", "tags": "0001001101111000001110110011010100000101011001001011111111001111100000001122122121212221211112212222221121111222212211221121211222112111121211121111111111111111111111", "positions_angstrom": [[3.497, 2.172, 6.116], [4.709, 10.22, 8.443], [0.591, 2.062, 8.478], [7.428, 2.53, 9.239], [2.102, 1.363, 6.126], [1.678, 7.81, 5.018], [0.761, 2.082, 10.054], [3.856, 4.486, 12.401], [9.574, 1.588, 8.134], [8.601, 0.225, 10.265], [6.803, 3.988, 9.612], [7.619, 6.044, 15.149], [5.327, 3.815, 10.295], [1.025, 2.388, 5.461], [9.637, 4.157, 6.209], [4.038, 8.484, 5.67], [7.383, 0.137, 8.085], [5.687, 0.768, 6.276], [6.968, 9.356, 11.764], [4.112, 4.738, 10.793], [10.247, 6.319, 10.315], [10.448, 8.305, 8.751], [4.58, 1.046, 9.399], [7.8, 4.594, 10.697], [1.365, 6.654, 7.399], [8.922, 6.267, 7.83], [8.138, 8.011, 9.723], [2.654, 4.456, 10.179], [2.509, 8.99, 5.776], [9.461, 8.699, 11.868], [2.26, 10.498, 5.251], [3.272, 1.346, 10.255], [4.19, 7.248, 8.047], [8.236, 1.189, 8.953], [9.948, 6.637, 5.483], [6.011, 10.142, 7.417], [7.526, 5.428, 5.789], [3.998, 7.577, 9.666], [5.747, 3.474, 6.191], [1.137, 7.261, 12.907], [4.978, 2.168, 6.73], [6.919, 4.55, 15.057], [6.236, 6.945, 15.148], [4.911, 2.234, 8.374], [9.001, 5.64, 6.338], [8.26, 0.515, 15.838], [5.216, 6.1, 6.151], [1.629, 1.094, 7.675], [1.794, 1.194, 10.968], [0.963, 3.523, 7.838], [9.487, 9.987, 16.096], [9.384, 7.083, 9.17], [1.936, 7.459, 14.362], [5.434, 9.892, 11.443], [8.346, 9.196, 10.834], [4.451, 6.294, 10.488], [6.42, 2.63, 12.753], [1.858, 2.178, 12.264], [6.573, 4.87, 8.244], [2.074, 9.091, 7.329], [0.327, 5.428, 17.688], [4.891, 0.018, 12.814], [2.34, 7.808, 9.707], [1.473, 10.185, 11.143], [5.107, 0.669, 16.453], [6.244, 4.941, 6.637], [4.938, 7.596, 6.679], [1.471, 7.997, 8.324], [6.199, 8.6, 6.951], [1.042, 6.544, 5.8], [1.518, 5.007, 5.516], [0.704, 3.779, 6.236], [3.383, 1.973, 18.671], [3.806, 1.683, 16.718], [5.681, 6.636, 21.927], [9.181, 4.113, 21.737], [10.164, 7.247, 17.068], [7.43, 5.52, 22.219], [7.426, 9.4, 23.673], [7.396, 5.401, 20.142], [5.68, 4.111, 21.735], [3.074, 5.993, 17.236], [2.18, 6.635, 21.929], [5.818, 5.498, 17.789], [3.93, 5.521, 22.219], [0.429, 0.273, 22.205], [7.433, 6.961, 23.739], [9.229, 7.208, 18.994], [9.179, 1.392, 21.919], [0.326, 0.331, 15.943], [6.547, 8.393, 18.396], [8.552, 6.157, 16.458], [4.093, 3.914, 14.925], [3.928, 9.4, 23.677], [3.93, 6.96, 23.742], [0.519, 5.357, 20.19], [5.677, 9.364, 21.724], [3.928, 4.147, 23.688], [9.18, 6.638, 21.917], [3.928, 1.705, 23.734], [9.18, 9.367, 21.722], [5.681, 8.11, 23.31], [5.617, 4.649, 19.527], [3.825, 0.373, 20.045], [2.18, 9.361, 21.723], [9.109, 9.166, 19.611], [9.233, 5.18, 19.389], [1.336, 4.248, 13.824], [9.69, 0.729, 13.263], [0.429, 5.521, 22.218], [9.18, 8.108, 23.304], [0.431, 4.147, 23.69], [0.429, 1.704, 23.736], [6.227, 5.535, 12.644], [2.18, 8.11, 23.31], [2.179, 1.388, 21.918], [9.82, 3.617, 12.271], [4.961, 5.503, 14.068], [9.18, 2.854, 23.317], [5.679, 2.853, 23.315], [4.033, 8.506, 19.034], [0.151, 2.392, 13.839], [7.428, 4.146, 23.692], [7.558, 10.363, 20.054], [2.178, 4.111, 21.734], [3.905, 5.567, 20.027], [0.325, 10.119, 20.016], [3.928, 0.272, 22.203], [0.425, 6.96, 23.739], [5.679, 1.388, 21.921], [7.744, 4.252, 12.703], [2.207, 9.366, 19.498], [7.429, 1.705, 23.738], [2.121, 5.681, 19.017], [1.423, 7.711, 18.639], [-0.073, 3.105, 15.82], [0.967, 6.702, 15.465], [0.428, 9.399, 23.676], [2.286, 0.123, 15.933], [7.429, 0.274, 22.204], [5.833, 0.552, 17.876], [2.2, 0.202, 18.007], [5.684, 9.779, 19.464], [2.18, 2.854, 23.313], [5.863, 1.371, 15.196], [4.955, 7.412, 17.195], [8.532, 2.774, 14.18], [2.06, 8.992, 14.796], [2.294, 3.61, 18.354], [7.565, 0.793, 13.539], [8.575, 6.063, 13.808], [0.842, 8.44, 11.266], [8.235, 2.974, 16.407], [1.884, 4.405, 16.001], [5.721, 0.699, 10.496], [4.614, 8.774, 10.595], [9.45, 8.586, 15.258], [2.2, 1.695, 14.697], [9.67, 7.67, 13.531], [3.381, 6.718, 14.353], [9.524, 9.329, 17.603], [1.029, 4.802, 11.647], [4.339, 9.777, 16.089], [8.633, 3.593, 18.373], [5.05, 2.847, 19.094], [4.068, 2.258, 13.411]]}, "run_times": ["melt and quench of 2 cells with the learned potential PET-MAD, 64 runs (166 atoms): 3,061 to 6,061 s each on 4 vCPUs (AMD EPYC, Intel Xeon).", "r²SCAN relaxation, 127 runs (166 atoms): 162 to 914 s each on 16 vCPUs (AMD EPYC, Intel Xeon).", "HSE06 single point, 4 runs (166 atoms): 492 to 948 s each on 16 vCPUs (AMD EPYC, Intel Xeon)."]}